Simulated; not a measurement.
{"formula": "Zn15Ga", "space_group": "P-6m2", "property": "electric field gradients and quadrupole couplings", "method": {"name": "r²SCAN", "program": "dft", "known_error": "In our tests on 74 crystals, 83 quadrupole couplings of various elements lay typically 10% from the measured ones, and within 25% four times in five, though small ones can be far off."}, "notes": ["The gradients are for atoms at rest. Vzz is the tensor's principal value of largest size. A coupling is the size of eQVzz/h, for the isotope's tabulated quadrupole moment Q (Stone, IAEA, INDC(NDS)-0833, 2021). A site's number counts its element's sites in the structure's order."], "caution": "Some of these results are doubtful; see the notes after them.", "structure": {"cell": {"a": 5.202, "c": 10.078}, "sites": [["Zn", "1a", 0, 0, 0], ["Zn", "2h", "1/3", "2/3", 0.2563], ["Zn", "3j", 0.4994, 0.5006, 0], ["Zn", "3k", 0.5004, 0.4996, 0.5], ["Zn", "6n", 0.8331, 0.1669, 0.2444], ["Ga", "1b", 0, 0, 0.5]], "relaxed_in": "r²SCAN", "starting_structure": "a calculated one from the Alexandria database"}, "values": {"sites": {"Zn1": {"Vzz_1e21_V_per_m2": 5.06, "asymmetry": 0.0, "isotope": "67Zn", "quadrupole_coupling_size_MHz": 14.9, "highest_NQR_line_MHz": 4.48}, "Zn2": {"Vzz_1e21_V_per_m2": 5.55, "asymmetry": 0.0, "isotope": "67Zn", "quadrupole_coupling_size_MHz": 16.4, "highest_NQR_line_MHz": 4.91}, "Zn3": {"Vzz_1e21_V_per_m2": 5.53, "asymmetry": 0.01, "isotope": "67Zn", "quadrupole_coupling_size_MHz": 16.3, "highest_NQR_line_MHz": 4.9}, "Zn4": {"Vzz_1e21_V_per_m2": 4.71, "asymmetry": 0.29, "isotope": "67Zn", "quadrupole_coupling_size_MHz": 13.9, "highest_NQR_line_MHz": 4.1}, "Zn5": {"Vzz_1e21_V_per_m2": 5.45, "asymmetry": 0.05, "isotope": "67Zn", "quadrupole_coupling_size_MHz": 16.1, "highest_NQR_line_MHz": 4.82}, "Ga": {"Vzz_1e21_V_per_m2": 8.33, "asymmetry": 0.0, "Vzz_axis": "along c", "isotope": "69Ga", "quadrupole_coupling_size_MHz": 34.4, "highest_NQR_line_MHz": 17.2}}}, "ground_state": {"method": "r²SCAN", "program": "dft", "energy_above_hull_meV_per_atom": 18, "magnetic_order": "none"}, "notes_on_the_results": {"notes": ["At Ga, a coarser mesh of k-points changes the gradient by 11%.", "By Löwdin's projections, Ga's p orbital along the axis of Vzz holds 1.10 electrons, and the two across it 1.18 each on average. These counts move charge from anions to cations, so they compare only between sites with like neighbours, and to about 0.03 electron. In our tests an imbalance of under 0.2 electron followed the gradient poorly.", "At Zn1, Zn2, Zn3, Zn4 and Zn5, a coarser mesh of k-points may change the gradient by up to a quarter, or by 0.04 × 10²¹ V/m² where it is small.", "The remaining notes are on the crystal's structure and ground state.", "Learned potentials relaxed some other structures of this formula and put them higher, and DFT didn't calculate them, so one may still be lower."]}, "run_times": {"this_property": ["r²SCAN single point with electric field gradients (16 atoms, 1,008 k-points): 23 s on 16 vCPUs (AMD EPYC).", "r²SCAN single point with electric field gradients (16 atoms, 500 k-points): 39 s on 4 vCPUs (AMD EPYC).", "r²SCAN single point (16 atoms, 1,183 k-points): 29 s on 16 vCPUs (AMD EPYC).", "Together these used 16 vCPU-minutes."]}}